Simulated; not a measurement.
{"formula": "Al2O3", "space_group": "R-3c", "property": "a calculation that gave no result", "of": {"calculation": "a search for hops corrected by DFT", "settings": {"ion": "Al", "by": "interstitial", "directions": 1}}, "method": {"name": "a search for hops corrected by DFT, for the crystal as relaxed in r²SCAN", "program": "UPET 0.3.1, and the DFT code"}, "notes": ["The remaining notes are on the crystal's structure and ground state.", "The gap in r²SCAN is typically 20 to 30% too narrow, by our tests."], "structure": {"cell": {"a": 4.759, "c": 12.995}, "sites": [["Al", "12c", 0, 0, 0.1481], ["O", "18e", 0.3064, 0, 0.25]], "relaxed_in": "r²SCAN", "starting_structure": "a measured one from the Crystallography Open Database"}, "ground_state": {"method": "r²SCAN", "program": "dft", "energy_above_hull_meV_per_atom": 0, "magnetic_order": "none"}, "notes_on_the_results": {"notes": ["No barrier is given for interstitial Al, since DFT didn't settle the interstitial in 10 steps from the learned potential's structure. The search ran in the learned potential PET-MAD, in a supercell of 80 atoms that repeats every 9.5 Å, with the crystal's lattice held. The interstitial is made by adding Al³⁺, against a uniform background charge. A real interstitial may take a lower charge than that. As the potential relaxes it in this supercell, without DFT, the interstitial can rest in several forms. Form A is at (0.00, 0.00, 0.00), with 6 O at 1.86 Å and 2 Al at 2.30 Å. Form B, which is 2.09 eV higher, is at (0.14, 0.28, 0.00), with 3 O at 1.70 to 1.98 Å, 1 more O at 2.17 Å and 5 Al at 2.22 to 2.58 Å. In r²SCAN, form A is the lowest, and form B is 0.15 eV higher. As DFT relaxed form B, an atom moved 1.2 Å, so its energy may be another form's. Energies are counted from the interstitial's lowest form, and the potential's values, in the same supercell, are in brackets. Those, and the lengths of the hops, come from structures that the potential relaxed and DFT didn't. The interstitial's hop calculated in r²SCAN is one from form B to form B, in which 2 atoms move together, by 2.19 and 1.62 Å, with its saddle at 6.68 eV (2.11). DFT's steps broke off before they had settled the form that is 0.15 eV higher and the saddle at 6.68 eV, so each of those energies is only the last step's, and is no result. The potential's own energies, on structures that it relaxed and DFT didn't, give 2.11 eV in this supercell. Taken as they stand, DFT's give a path along a, or along a like direction in a separate row at 6.68 eV. That figure comes from a run that broke down, so it is no result. The potential's own figures are also in doubt, since the interstitial's forms shift against each other by 2.09 eV between supercells of 80 and 320 atoms. Within one search, any second potential only recalculates the energies, with no atom moved, and its figures aren't given here."]}, "run_times": {"this_calculation": ["The learned potential PET-MAD, relaxations and nudged elastic bands for an interstitial's hops (81 atoms, at least 5 paths, minima and saddles relaxed again with 321 atoms): 34 min on 16 vCPUs (Intel Xeon).", "The learned potential PET-MAD, finite-difference Hessian to precondition DFT's steps, 3 runs (81 atoms): 88 to 94 s each on 4 vCPUs (AMD EPYC), summing to 4.6 min.", "r²SCAN single point, 24 runs (81 atoms, 1 k-point, charged cell): 14 to 39 s each on 4 vCPUs, summing to 7.0 min.", "Together these used 9.8 vCPU-hours."]}}